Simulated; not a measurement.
{"film": "Rh", "face": "Rh(111)", "precursor": "Rh(hfac)(CO)2", "co_reactants": ["O2"], "abbreviations": {"Hhfac": "hexafluoroacetylacetone (enol), C5H2O2F6", "hfac": "hexafluoroacetylacetonate, C5HO2F6"}, "about": "A calculated cycle of thermal atomic layer deposition (ALD), in growth on one face of the film itself, so it says nothing of nucleation on another material. Its values are calculated, and use a measurement only where they say so. The precursor and the process may never have been tried, and volatility wasn't calculated. * marks an adsorbed species, (g) a gas and (s) a solid. Formulas show which atoms are joined, and no multiple bonds.", "caveat": "In rev-vdW-DF2's tests of this slab with Cl, CO and an adatom, a finer k-mesh than the energies' moved an energy of adsorption by up to 0.01 eV (0.6%), a wider cell (where the site was the same) by 0.04 eV (2.1%), and more held layers by 0.06 eV (3.0%), where the percentages are of those energies' mean size. The clean slab has no moment in rev-vdW-DF2, but r²SCAN+rVV10 has a magnetic state that is 3 meV an atom lower, which isn't used.", "series": ["Thermal ALD on Rh(111) with O2, in which the metal's precursor changes", "Thermal ALD on Rh(111) from Rh(hfac)(CO)2, in which the co-reactant changes", "Thermal ALD from Rh(hfac)(CO)2 and O2, in which the film or its face changes"], "conditions": "Rh(hfac)(CO)2 at 10 Pa for 2 s, then O2 at 100 Pa for 10 s, each followed by 5 s in vacuum.", "method": {"slab": "The slab was cut from the crystal at rev-vdW-DF2's lattice (a = 3.811 Å), and is 6.6 Å thick, with its lowest 50% of atoms held.", "dft": "Plane-wave PAW DFT in our DFT code. Each adsorbed fragment and each step was calculated alone on a slab about 11 to 14 Å wide. Learned potentials proposed poses and paths, and rev-vdW-DF2 gave the structures and the adsorbates' harmonic vibrations. r²SCAN+rVV10, optB88-vdW and RPBE are single points on those. optB88-vdW is close kin to rev-vdW-DF2, so their agreement shows little. RPBE has no dispersion, and can leave a molecule unbound on those structures, which acts as a false barrier to its landing, so its kinetics means little for bulky precursors. r²SCAN+rVV10 would make this slab a magnet, so for states with a moment it ran without spin, and rev-vdW-DF2's change with spin was added. ", "network": "The steps were listed by rule: the loss of each ligand, the scissions of small fragments, chosen transfers of H and of ligands, and the ways to volatile products. A step outside that list may be faster. A metal complex or silane that any of our cycles doses is taken only in the pose in which it lands, even where a step makes it on the face. Some have a form that is lower by 0.2 to about 2 eV, so such a step can be far too slow. A larger ligand breaks down only by the one or two routes that a rough search with the learned potential PET-MAD found easiest, and takes H in one order. That choice matters: for one Ru precursor, adding other cycles' carbon fragments cut the growth 7 to 600 times, and the precursor's own deposition thousands of times.", "rates": "Harmonic transition-state theory, on the adsorbates' own modes less a saddle's lowest, with those under 50 cm⁻¹ raised to that, and ideal gases with their full entropy. There's no tunnelling, and equivalent paths count once. Diffusion and a molecule's landing in its adsorbed state are assumed to have no barrier. An atom joins or leaves a solid, with no barrier, as a bare adatom. On a flat face a lone one usually lies well above the solid, so the last ligand may leave more easily at a real step or island. A metal atom can also do so with one of the face's O, as at a kink, and in a further run with one halogen. Either can give etching, which may or may not be real. Where DFT's layers of a compound film's own elements, or of Al or Zn, gather into islands, atoms also pass straight between those and the solids, which can speed etching as well as growth, though a step's values are a lone adatom's. Other atoms first have to leave theirs.", "simulation": "Our own mean-field rate equations, with 15 sites a nm² and nothing fitted to measurements, ran from the clean face for up to 100 cycles. Residues can go on building up for thousands, so even a growth that isn't marked as still changing may later fall, or stop. By-products never return, one with a metal, Si or B but no C or H leaves no faster than its vapour pressure in that functional allows (where it isn't also a reactant, and the calculated solids and 100 Pa of O2 can make it up; RPBE's is often many powers of ten above the others', and can give false etching), and the face keeps its structure. In a cycle, residues stay on top and block the face, and a solid that their chemical potentials favour is only noted. The precursor was also run by itself, on the steps that all its cycles on this face share, and once more with its metal's carbides, nitrides, oxides and phosphides free to grow and one atomic layer of the film within reach. Any carbon of its own can also become graphite, with no barrier, in a third such run, and in no other. In those three its own O, and its N except on a nitride, are crowded as its other fragments are. No other solid has a surface of its own, so the model can miss the growth of an oxide that ends a real window. The cycles ended sooner only where they repeated exactly, or were very slow to integrate. Any others are marked as still changing if their deposit varied by over 5% plus 0.005 atoms a nm² in the last 30, unless they swing. A swing's mean can depend on the time steps. Bare foreign adatoms that are under 1e-20 a site name no solid, unless the face also holds islands of them, or bare carbon chains.", "crowding": "A fragment's binding weakens as in DFT's layers of it, or of one with the same two or more atoms other than H, and steeply beyond the densest, which a small cell can make too sharp for a large ligand. Any other, and NH3, is raised by the layer's spreading pressure times its van der Waals footprint, and if it's volatile by at most its binding. Any attraction in DFT's layers is left out, unless single atoms gather into islands. A gas with a calculated vapour pressure counts as volatile above 1e-4 Pa, a sharp switch that can itself start or stop the growth. Only this cycle's own layers lend their curves, so another cycle on this face may crowd the same fragment differently. A molecule that may lie on top of the layer takes almost no room, so one that evaporates slowly can pile up past a layer. A metal complex's saddle is raised as its reactants are, and any other by the mean of its two sides. There are no hydrogen bonds between unlike species, so NH3 and H2O are hindered too much. In 5678 of our rev-vdW-DF2 calculations of a fragment or a saddle in a layer of another, made after this rule was chosen, the mean rise was 0.52 eV, and 0.80 eV by this rule, whose mean error was 0.50 eV (77% of the rises' mean size). 40% of those layers were of O, CO, Cl or F, and 75% on pure metals. A full layer can jam, since a step's products need their whole size in it, which can give a false lack of growth. Growth can be very sensitive to those sizes: making one residue 7% smaller cut one cycle's a hundredfold, and giving fragments that differ only in H their own sizes, in place of one, moved some onsets by over 200 K, in several functionals alike. The model also assumes that H crowds only H, that bare metal atoms crowd only each other, that a co-reactant's own O, N, halogen, Si, B, Al or Zn species crowd only each other (but for O beside a halide or oxide precursor), and that all the rest crowd each other. In DFT's layers those groups do crowd each other. The assumption stands in for a real layer's defects and for reactions on top of it, so the groups' amounts can add up to more than a real face holds. One further run has a single group. Where a layer was calculated in two cells, and its lone fragment binds more strongly in the wider one than in the narrower, that gain is left out, as is any smaller repulsion."}, "checks_against_measurements": ["This model missed our pass mark against published processes (70% of each outcome right, and temperatures within 50 K, better than guessing their median and 75% in order). So did an earlier version, whose cases guided its changes. It ran at its own doses, on flat faces, and is fitted to no case, but wasn't built blind to any. Growth counted, self-limited or not, at any temperature that the paper tried, unless one foreign solid stayed favoured. The figures are rev-vdW-DF2's. Its new cases are too few for a pass. Of 6 processes that grew the metal, it grew it in 3, but all of those are just old cases with one more dose. In 6 that grew an oxide or a nitride, it grew no metal, but nothing else either. For 7 precursors, its temperatures of decomposition were a mean 219 K from the published ones (42% of the absolute temperature; +162 K with its sign), or 120 K (23%; +40 K) if their carbon can become graphite, against 85 K for guessing their median. Many of the published ones are only upper bounds, and one is disputed. On the old cases, which are no test of the changes, it grew the metal in 19 of the 24 that did (RPBE in 4, and rev-vdW-DF2 in 2 if every adsorbate crowds every other), and wrongly in 3 of the 11 that didn't. It was off by 78 K (16%; +58 K) in 18 lowest reported temperatures of growth, against 47 K for guessing, and by 267 K (50%; +255 K) in 8 of decomposition, or 126 K (24%; +37 K) with graphite, against 86 K. Temperatures outside 50 to 650 °C count as those ends, and without graphite 9 of the 15 precursors didn't decompose below 650 °C. Most of the processes that grew the metal burn the ligands of Ru, Rh or Ir, and none confirms the model's growth from a chloride, or of a silicide or an aluminide.", "Against the tabulated enthalpies of 26 whole reactions of 12 precursors (halides, carbonyls and RuO₄), for each molecule of precursor, the mean absolute error was 1.57 eV (47% of the mean size) in rev-vdW-DF2, 1.59 (47%) in r²SCAN+rVV10, 1.94 (57%) in optB88-vdW and 1.76 (52%) in RPBE. Every one was too far uphill in every method, so the methods' spread doesn't show this error. VASP repeated three of them in all but RPBE, and was a further 0.05 to 0.36 eV uphill (2% to 13% of the error). In rev-vdW-DF2, 93 differences between them of over 0.3 eV (5.1 on average) were 15% off, and 95% had the right sign. So rev-vdW-DF2 missed our pass mark (0.5 eV and 15%). For 3 that burn two precursors' ligands, the mean absolute error was 5.53 eV (8.9% of the mean size) in rev-vdW-DF2, 4.46 (7.1%) in r²SCAN+rVV10, 5.67 (9.1%) in optB88-vdW and 4.88 (7.8%) in RPBE. So rev-vdW-DF2 missed our pass mark (the same).", "Against 15 barriers of small molecules on Ru, Rh, Ir and NiAl, derived from measurements (three are those of functionals that match molecular beams, one of them RPBE), the mean absolute error was 0.41 eV (46% of the mean size) in rev-vdW-DF2, 0.50 (55%) in r²SCAN+rVV10, 0.35 (39%) in optB88-vdW and 0.16 (18%) in RPBE. On average rev-vdW-DF2 put the 7 from the gas 0.56 eV (77%) too low, the 5 splittings on the surface 0.29 eV (31%) too low and the 3 recombinations 0.28 eV (22%) too high. In rev-vdW-DF2, 29 differences between them of over 0.2 eV (0.87 on average) were 58% off, and 86% had the right sign. So rev-vdW-DF2 missed our pass mark (0.2 eV and 25%, with differences under 50% off and 85% right in sign). RPBE met it. Trends between faces are barely tested. No measured case had a halogen, a precursor or a large ligand, or was on Mo or a silicide.", "Against 9 binding energies of H, O and small molecules on Ru, Rh and Ir, derived from measurements, the mean absolute error was 0.33 eV (29% of the mean size) in rev-vdW-DF2, 0.49 (43%) in r²SCAN+rVV10, 0.33 (29%) in optB88-vdW and 0.29 (25%) in RPBE. In rev-vdW-DF2, all of them were too strong. RPBE's error is mostly that of NH₃ and two alkanes, which it binds too weakly or not at all. In rev-vdW-DF2, 7 differences between them of over 0.2 eV (0.61 on average) were 25% off, and 100% had the right sign. So rev-vdW-DF2 missed our pass mark (0.2 eV and 25%, with differences under 50% off and 85% right in sign). Trends between faces are barely tested. No measured case had a halogen, a precursor or a large ligand, or was on Mo or a compound."], "this_network": {"fragments": 69, "steps": {"with a saddle": 122, "with no saddle on their lowest proposed path": 1, "with an estimated top": 2, "dropped, since a fragment of theirs falls apart by itself": 1, "left out for want of a value": 1}, "layers": 12, "left_out": ["CH2* + O* → CH* + OH*"]}, "how_steps_are_given": "Each functional's list is the reaction energy and the barrier (electronic, in eV), and log10 of the rate constant per second at 200, 300 and 400 °C. All are for the bare face, and count from reactants that lie apart, so crowding changes them. A rate is the constant times each reactant's coverage, and a landing's is for one site at its dose's pressure. The bonds and the prefactor are rev-vdW-DF2's, and the prefactor goes with the electronic barrier at 300 °C. The lists of fastest steps rank only scissions, chosen transfers and desorption, and not additions or most other reverse steps, which may be faster.", "cycle": {"simulation": "rev-vdW-DF2's at 375 °C", "outcome": "self-limited growth", "its last cycle's balance for each Rh atom, to two figures, without traces but with side reactions, which an endless supply of gas can make huge": "Rh(hfac)(CO)2(g) + 2.8 O2(g) → Rh(s) + 2.5 CF2O(g) + 2.6 CO2(g) + 1.9 CO(g) + 0.99 HF(g)", "route": "One closed route along that cycle's net flows, for one unit of Rh. Others run beside it, so its net reaction needn't be the balance.", "net": {"reaction": "Rh(hfac)(CO)2(g) + 7/4 O2(g) → Rh(s) + 5/2 CF2O(g) + 1/2 CO2(g) + 4 CO(g) + HF(g)", "electronic energy, and free energy at 200, 300 and 400 °C with each gas at 1 bar, in eV": {"rev-vdW-DF2": [-3.68, -7.98, -8.8, -9.62], "r²SCAN+rVV10": [-3.16, -7.46, -8.28, -9.1], "optB88-vdW": [-3.76, -8.06, -8.88, -9.7], "RPBE": [-4.43, -8.74, -9.56, -10.38]}, "agreement": "The functionals agree on the sign at 300 °C, where they differ by up to 1.28 eV, or 14% of its mean size.", "by_other_methods": {"about": "Enthalpy at 298 K, partly from measurement. The gases and the solid's free atoms are in each method, in Gaussians, with rev-vdW-DF2's vibrations. The atoms condense by their elements' measured enthalpies of sublimation (CRC Handbook, 2000), and a compound forms from its elements in rev-vdW-DF2. It has no spin–orbit coupling, whose lowering of a heavy atom would put deposition further downhill. No rate or simulation uses it. Against the tabulated enthalpies of 12 reductions of gaseous halides and oxides by H₂, the mean absolute error was 0.46 eV (20% of the mean size) in ωB97M-V, 0.55 (23%) in ωB97M(2) and 0.35 (15%) in CCSD(T). So ωB97M-V missed our pass mark (0.5 eV and 15%). On the 26 reactions by which the slabs' methods were checked, the mean absolute error was 0.72 eV (21% of the mean size) in ωB97M-V, 0.85 (25%) in ωB97M(2) and 0.32 (9.4%) in CCSD(T). On the 3 that burn ligands, the mean absolute error was 1.68 eV (2.7% of the mean size) in ωB97M-V, 1.68 (2.7%) in ωB97M(2) and 0.32 (2.1%) in CCSD(T) (on the 1 that gave a value). No scored case had Rh or Ir.", "enthalpy_at_25_°C_eV": {"CCSD(T)": -5.82, "ωB97M-V": -5.92, "ωB97M(2)": -5.45}}}, "doses": [{"dose": "Rh(hfac)(CO)2", "sum": "Rh(hfac)(CO)2(g) + 2 O* → Rh(s) + 2 CF2O(g) + 4 CO(g) + HF(g) + CF*", "steps": [{"step": "Rh(hfac)(CO)2(g) → Rh(hfac)(CO)2*", "rev-vdW-DF2": [-3.38, 0.0, 3.6, 3.6, 3.5], "r²SCAN+rVV10": [-4.25, 0.0, 3.6, 3.6, 3.5], "optB88-vdW": [-3.41, 0.0, 3.6, 3.6, 3.5], "RPBE": [-0.41, 0.0, 1.5, 0.8, 0.3]}, {"step": "Rh(hfac)(CO)2* → Rh(hfac)(CO)* + CO*", "rev-vdW-DF2": [0.09, 0.4, 9.3, 10.0, 10.6], "r²SCAN+rVV10": [0.2, 0.44, 8.9, 9.7, 10.3], "optB88-vdW": [0.09, 0.38, 9.5, 10.2, 10.7], "RPBE": [-0.15, 0.27, 10.7, 11.2, 11.6], "bonds_at_the_saddle": "Rh–C 2.93 Å", "log10_prefactor": 13.5}, {"step": "Rh(hfac)(CO)* → Rh(hfac)* + CO*", "rev-vdW-DF2": [0.26, 0.46, 7.9, 8.7, 9.3], "r²SCAN+rVV10": [0.28, 0.48, 7.7, 8.6, 9.2], "optB88-vdW": [0.31, 0.51, 7.4, 8.3, 8.9], "RPBE": [0.29, 0.56, 6.8, 7.8, 8.5], "bonds_at_the_saddle": "Rh–O 2.78 Å", "log10_prefactor": 12.8}, {"step": "Rh(hfac)* → Rh* + hfac*", "rev-vdW-DF2": [0.09, 0.37, 8.2, 8.9, 9.4], "r²SCAN+rVV10": [0.03, 0.32, 8.7, 9.3, 9.7], "optB88-vdW": [0.15, 0.41, 7.7, 8.5, 9.0], "RPBE": [0.21, 0.54, 6.4, 7.4, 8.1], "bonds_at_the_saddle": "Rh–O 2.72 Å", "log10_prefactor": 12.1}, {"step": "hfac* → CHC(CF3)O* + CF3CO*", "rev-vdW-DF2": [-0.02, 0.72, 6.4, 7.7, 8.6], "r²SCAN+rVV10": [-0.02, 0.78, 5.7, 7.1, 8.1], "optB88-vdW": [0.06, 0.77, 5.8, 7.2, 8.2], "RPBE": [-0.26, 0.6, 7.7, 8.8, 9.5], "bonds_at_the_saddle": "C–C 1.93 Å", "log10_prefactor": 14.0}, {"step": "CHC(CF3)O* → CC(CF3)O* + H*", "rev-vdW-DF2": [-0.05, 0.52, 8.6, 9.4, 10.0], "r²SCAN+rVV10": [-0.11, 0.52, 8.7, 9.5, 10.0], "optB88-vdW": [0.02, 0.59, 7.9, 8.8, 9.5], "RPBE": [-0.01, 0.57, 8.1, 9.0, 9.6], "bonds_at_the_saddle": "C–H 1.61 Å", "log10_prefactor": 14.0}, {"step": "CC(CF3)O* → CF3CO* + C*", "rev-vdW-DF2": [-0.1, 0.69, 6.0, 7.2, 8.1], "r²SCAN+rVV10": [-0.23, 0.67, 6.2, 7.4, 8.2], "optB88-vdW": [-0.08, 0.71, 5.8, 7.0, 7.9], "RPBE": [0.02, 0.7, 5.9, 7.1, 8.0], "bonds_at_the_saddle": "C–C 2.03 Å", "log10_prefactor": 13.3}, {"step": "CF3CO* → CF3* + CO*", "times": "2", "rev-vdW-DF2": [-0.88, 1.38, -0.8, 1.7, 3.5], "r²SCAN+rVV10": [-0.92, 1.41, -1.0, 1.5, 3.3], "optB88-vdW": [-0.89, 1.4, -0.9, 1.6, 3.4], "RPBE": [-0.99, 1.37, -0.7, 1.8, 3.6], "bonds_at_the_saddle": "C–C 2.02 Å", "log10_prefactor": 13.9}, {"step": "CF3* → CF2* + F*", "times": "2", "rev-vdW-DF2": [-0.09, 0.35, 9.2, 9.8, 10.3], "r²SCAN+rVV10": [-0.21, 0.34, 9.3, 9.9, 10.3], "optB88-vdW": [-0.09, 0.34, 9.3, 9.9, 10.4], "RPBE": [0.11, 0.45, 8.1, 8.9, 9.5], "bonds_at_the_saddle": "C–F 1.94 Å", "log10_prefactor": 12.9}, {"step": "CF2* + O* → CF2O*", "times": "2", "rev-vdW-DF2": [0.09, 1.05, 1.8, 3.7, 5.1], "r²SCAN+rVV10": [0.09, 1.13, 0.9, 3.0, 4.5], "optB88-vdW": [0.08, 1.03, 1.9, 3.9, 5.2], "RPBE": [0.06, 1.01, 2.1, 4.0, 5.4], "bonds_at_the_saddle": "O–C 2.05 Å", "log10_prefactor": 13.0}, {"step": "CF2O* → CF2O(g)", "times": "2", "rev-vdW-DF2": [0.57, 0.57, 11.4, 12.4, 13.0], "r²SCAN+rVV10": [0.88, 0.88, 8.2, 9.7, 10.7], "optB88-vdW": [0.61, 0.61, 11.0, 12.1, 12.8], "RPBE": [-0.31, 0.0, 13.0, 13.1, 13.1], "log10_prefactor": 17.4}, {"step": "CO* → CO(g)", "times": "4", "rev-vdW-DF2": [2.1, 2.1, -5.7, -1.9, 0.7], "r²SCAN+rVV10": [2.3, 2.3, -7.8, -3.7, -0.8], "optB88-vdW": [2.0, 2.0, -4.6, -1.0, 1.5], "RPBE": [1.58, 1.58, -0.2, 2.7, 4.6], "log10_prefactor": 16.6}, {"step": "C* + F* → CF*", "rev-vdW-DF2": [-0.44, 1.05, 1.6, 3.5, 4.9], "r²SCAN+rVV10": [-0.21, 1.28, -0.8, 1.5, 3.2], "optB88-vdW": [-0.41, 1.06, 1.5, 3.4, 4.8], "RPBE": [-0.61, 0.95, 2.6, 4.4, 5.6], "bonds_at_the_saddle": "C–F 1.92 Å", "log10_prefactor": 12.8}, {"step": "F* + H* → HF*", "rev-vdW-DF2": [0.21, 0.78, 6.0, 7.4, 8.3], "r²SCAN+rVV10": [0.47, 0.97, 3.9, 5.6, 6.9], "optB88-vdW": [0.2, 0.79, 5.9, 7.3, 8.3], "RPBE": [-0.13, 0.68, 7.0, 8.2, 9.0], "bonds_at_the_saddle": "F–H 1.39 Å", "log10_prefactor": 14.2}, {"step": "HF* → HF(g)", "rev-vdW-DF2": [0.19, 0.19, 11.6, 11.8, 12.0], "r²SCAN+rVV10": [0.25, 0.25, 11.0, 11.3, 11.5], "optB88-vdW": [0.21, 0.21, 11.4, 11.6, 11.8], "RPBE": [0.05, 0.05, 13.0, 13.0, 13.0], "log10_prefactor": 13.5}, {"step": "Rh* → Rh(s)", "reaction_energy_eV": {"rev-vdW-DF2": -1.55, "r²SCAN+rVV10": -1.62, "optB88-vdW": -1.47, "RPBE": -1.36}}]}, {"dose": "O2", "sum": "7/4 O2(g) + CF* → 1/2 CF2O(g) + 1/2 CO2(g) + 2 O*", "steps": [{"step": "O2(g) → O2*", "times": "7/4", "rev-vdW-DF2": [-1.7, 0.0, 5.2, 5.1, 5.1], "r²SCAN+rVV10": [-1.71, 0.0, 5.2, 5.1, 5.1], "optB88-vdW": [-1.73, 0.0, 5.2, 5.1, 5.1], "RPBE": [-0.92, 0.0, 5.2, 5.1, 5.1]}, {"step": "O2* → 2 O*", "times": "7/4", "rev-vdW-DF2": [-2.72, 0.09, 12.3, 12.4, 12.5], "r²SCAN+rVV10": [-2.93, 0.15, 11.6, 11.9, 12.0], "optB88-vdW": [-2.72, 0.08, 12.4, 12.5, 12.6], "RPBE": [-2.58, 0.11, 12.0, 12.2, 12.3], "bonds_at_the_saddle": "O–O 1.65 Å", "log10_prefactor": 13.2}, {"step": "CF* + O* → CFO*", "times": "1/2", "rev-vdW-DF2": [0.27, 1.79, -5.7, -2.4, 0.0], "r²SCAN+rVV10": [0.32, 1.88, -6.7, -3.2, -0.7], "optB88-vdW": [0.21, 1.78, -5.6, -2.3, 0.0], "RPBE": [0.08, 1.78, -5.6, -2.3, 0.1], "bonds_at_the_saddle": "O–C 1.86 Å", "log10_prefactor": 13.4}, {"step": "CFO* → CO* + F*", "times": "1/2", "rev-vdW-DF2": [-0.79, 0.27, 10.4, 10.9, 11.3], "r²SCAN+rVV10": [-0.91, 0.33, 9.8, 10.4, 10.9], "optB88-vdW": [-0.8, 0.23, 10.9, 11.3, 11.6], "RPBE": [-0.71, 0.14, 11.9, 12.1, 12.3], "bonds_at_the_saddle": "C–F 1.44 Å", "log10_prefactor": 13.3}, {"step": "CF* + F* → CF2*", "times": "1/2", "rev-vdW-DF2": [0.68, 1.06, 1.3, 3.3, 4.7], "r²SCAN+rVV10": [0.83, 1.22, -0.3, 2.0, 3.5], "optB88-vdW": [0.67, 1.03, 1.6, 3.6, 4.9], "RPBE": [0.57, 1.0, 2.0, 3.9, 5.2], "bonds_at_the_saddle": "F–C 1.85 Å", "log10_prefactor": 12.7}, {"step": "CF2* + O* → CF2O*", "times": "1/2", "values": "as above"}, {"step": "CF2O* → CF2O(g)", "times": "1/2", "values": "as above"}, {"step": "CO* + O* → CO2*", "times": "1/2", "rev-vdW-DF2": [0.95, 1.43, -2.1, 0.6, 2.5], "r²SCAN+rVV10": [1.12, 1.54, -3.2, -0.3, 1.7], "optB88-vdW": [0.86, 1.39, -1.6, 1.0, 2.9], "RPBE": [0.38, 1.36, -1.2, 1.3, 3.1], "bonds_at_the_saddle": "O–C 1.78 Å", "log10_prefactor": 13.2}, {"step": "CO2* → CO2(g)", "times": "1/2", "rev-vdW-DF2": [0.17, 0.17, 12.3, 12.4, 12.5], "r²SCAN+rVV10": [0.27, 0.27, 11.3, 11.6, 11.8], "optB88-vdW": [0.23, 0.23, 11.7, 11.9, 12.1], "RPBE": [-0.11, 0.0, 13.0, 13.1, 13.1], "log10_prefactor": 14.0}]}]}, "competing_reactions": {"fastest_steps_of_each_reactant_and_ligand": {"Rh(hfac)(CO)2*": [{"step": "Rh(hfac)(CO)2* → Rh(hfac)(CO)* + CO*", "values": "as above"}, {"step": "Rh(hfac)(CO)2* → Rh(CO)2* + hfac*", "rev-vdW-DF2": [0.13, 0.87, 3.9, 5.5, 6.6], "r²SCAN+rVV10": [0.09, 0.89, 3.7, 5.3, 6.4], "optB88-vdW": [0.23, 0.9, 3.6, 5.2, 6.4], "RPBE": [0.11, 0.88, 3.8, 5.4, 6.5], "bonds_at_the_saddle": "Rh–O 2.37 Å", "log10_prefactor": 13.1}, {"step": "Rh(hfac)(CO)2* → Rh(CF3C(O)CC(CF3)O)(CO)2* + H*", "rev-vdW-DF2": [0.29, 1.36, 0.4, 2.7, 4.3], "r²SCAN+rVV10": [0.29, 1.48, -0.8, 1.7, 3.5], "optB88-vdW": [0.41, 1.49, -0.9, 1.6, 3.4], "RPBE": [0.26, 1.28, 1.3, 3.4, 5.0], "bonds_at_the_saddle": "C–H 1.58 Å", "log10_prefactor": 14.7}, {"step": "Rh(hfac)(CO)2* → Rh(hfac)(CO)2(g)", "rev-vdW-DF2": [3.38, 3.38, -16.6, -10.3, -5.9], "r²SCAN+rVV10": [4.25, 4.25, -25.9, -17.9, -12.4], "optB88-vdW": [3.41, 3.41, -16.9, -10.5, -6.1], "RPBE": [0.41, 0.41, 13.0, 13.1, 13.1], "log10_prefactor": 19.5}], "O2*": [{"step": "O2* → 2 O*", "values": "as above"}, {"step": "O2* → O2(g)", "rev-vdW-DF2": [1.7, 1.7, -1.0, 2.1, 4.2], "r²SCAN+rVV10": [1.71, 1.71, -1.1, 2.0, 4.1], "optB88-vdW": [1.73, 1.73, -1.3, 1.8, 3.9], "RPBE": [0.92, 0.92, 7.3, 8.9, 10.0], "log10_prefactor": 17.0}], "CO*": [{"step": "CO* → CO(g)", "values": "as above"}, {"step": "CO* → C* + O*", "rev-vdW-DF2": [0.96, 2.8, -16.9, -11.8, -8.2], "r²SCAN+rVV10": [0.79, 2.83, -17.2, -12.1, -8.4], "optB88-vdW": [1.0, 2.84, -17.4, -12.2, -8.5], "RPBE": [1.24, 3.04, -19.5, -13.9, -10.0], "bonds_at_the_saddle": "C–O 1.86 Å", "log10_prefactor": 12.8}], "hfac*": [{"step": "hfac* → CHC(CF3)O* + CF3CO*", "values": "as above"}, {"step": "hfac* → CF3C(O)CC(CF3)O* + H*", "rev-vdW-DF2": [0.19, 0.84, 6.0, 7.4, 8.3], "r²SCAN+rVV10": [0.27, 0.91, 5.3, 6.8, 7.8], "optB88-vdW": [0.23, 0.94, 5.0, 6.5, 7.6], "RPBE": [-0.14, 0.83, 6.2, 7.5, 8.4], "bonds_at_the_saddle": "C–H 1.66 Å", "log10_prefactor": 14.8}, {"step": "hfac* + O* → CF3C(O)CC(CF3)O* + OH*", "rev-vdW-DF2": [0.48, 1.44, -0.4, 2.1, 3.8], "r²SCAN+rVV10": [0.55, 1.65, -2.6, 0.3, 2.3], "optB88-vdW": [0.48, 1.42, -0.2, 2.2, 4.0], "RPBE": [0.15, 1.03, 3.9, 5.7, 6.9], "bonds_at_the_saddle": "C–H 1.38 Å, H–O 1.26 Å", "log10_prefactor": 14.7}]}, "the_precursor_alone": {"about": "One dose and purge of the precursor on the clean face at 400 °C, in rev-vdW-DF2's simulation.", "gases_given_off_less_taken_up_per_nm2": {"CO(g)": 10, "Rh(hfac)(CO)2(g)": -3.1, "CF3CHO(g)": 2.0, "HF(g)": 0.38, "H2(g)": 0.37}, "left_on_each_nm2": {"CF*": 5.8, "F*": 2.0, "CF3*": 1.5}, "one_of_its_routes": "Rh(hfac)(CO)2(g) → Rh(s) + CF3CHO(g) + 1/2 CF3* + 3 CO(g) + 3/2 CF*", "steps": [{"step": "Rh(hfac)(CO)2(g) → Rh(hfac)(CO)2*", "values": "as above"}, {"step": "Rh(hfac)(CO)2* → Rh(hfac)(CO)* + CO*", "values": "as above"}, {"step": "Rh(hfac)(CO)* → Rh(CO)* + hfac*", "rev-vdW-DF2": [0.21, 5.8, 7.0, 7.9], "r²SCAN+rVV10": [0.14, 0.6, 6.5, 7.6, 8.3], "optB88-vdW": [0.28, 0.72, 5.1, 6.4, 7.4], "RPBE": [0.25, 0.81, 4.2, 5.7, 6.7], "bonds_at_the_saddle": "Rh–O 2.77 Å", "log10_prefactor": 12.8}, {"step": "hfac* → CF3C(O)CC(CF3)O* + H*", "values": "as above"}, {"step": "CF3C(O)CC(CF3)O* → CC(CF3)O* + CF3CO*", "rev-vdW-DF2": [-0.26, 0.64, 6.4, 7.5, 8.3], "r²SCAN+rVV10": [-0.39, 0.61, 6.8, 7.8, 8.5], "optB88-vdW": [-0.15, 0.74, 5.4, 6.7, 7.6], "RPBE": [-0.13, 0.85, 4.2, 5.6, 6.7], "bonds_at_the_saddle": "C–C 1.95 Å", "log10_prefactor": 13.1}, {"step": "CC(CF3)O* → CF3CO* + C*", "values": "as above"}, {"step": "CF3CO* + H* → CF3CHO*", "rev-vdW-DF2": [0.45, 0.7, 4.9, 6.3, 7.2], "r²SCAN+rVV10": [0.49, 0.74, 4.5, 5.9, 6.9], "optB88-vdW": [0.36, 0.69, 5.0, 6.3, 7.3], "RPBE": [0.43, 0.67, 5.2, 6.5, 7.4], "bonds_at_the_saddle": "C–H 1.38 Å", "log10_prefactor": 12.4}, {"step": "CF3CHO* → CF3CHO(g)", "rev-vdW-DF2": [1.24, 1.24, 5.6, 7.7, 9.2], "r²SCAN+rVV10": [1.63, 1.63, 1.5, 4.4, 6.4], "optB88-vdW": [1.29, 1.29, 5.1, 7.4, 8.9], "RPBE": [0.15, 0.15, 13.0, 13.1, 13.1], "log10_prefactor": 18.7}, {"step": "CF3CO* → CF3* + CO*", "values": "as above"}, {"step": "CF3* → CF2* + F*", "times": "1/2", "values": "as above"}, {"step": "Rh(CO)* → Rh* + CO*", "rev-vdW-DF2": [0.14, 0.35, 9.2, 9.9, 10.3], "r²SCAN+rVV10": [0.17, 0.31, 9.6, 10.2, 10.6], "optB88-vdW": [0.18, 0.34, 9.3, 9.9, 10.4], "RPBE": [0.25, 0.42, 8.5, 9.3, 9.8], "bonds_at_the_saddle": "Rh–C 2.54 Å", "log10_prefactor": 12.9}, {"step": "CF2* → CF* + F*", "times": "1/2", "rev-vdW-DF2": [-0.68, 0.38, 9.0, 9.7, 10.2], "r²SCAN+rVV10": [-0.83, 0.38, 9.0, 9.7, 10.2], "optB88-vdW": [-0.67, 0.36, 9.2, 9.8, 10.3], "RPBE": [-0.57, 0.43, 8.5, 9.2, 9.8], "bonds_at_the_saddle": "F–C 1.85 Å", "log10_prefactor": 13.0}, {"step": "CO* → CO(g)", "times": "3", "values": "as above"}, {"step": "C* + F* → CF*", "values": "as above"}, {"step": "Rh* → Rh(s)", "values": "as above"}]}, "by_thermodynamics": {"about": "Each reactant's most favourable overall reaction by itself or with the film, whatever its rate, among the calculated solids and this network's gases, by rev-vdW-DF2's free energy at 300 °C.", "Rh(hfac)(CO)2": {"reaction": "Rh(hfac)(CO)2(g) → Rh(s) + 15/4 C(s) + 5/4 CF4(g) + 2 CO2(g) + HF(g)", "electronic energy, and free energy at 200, 300 and 400 °C with each gas at 1 bar, in eV": {"rev-vdW-DF2": [-3.29, -5.35, -5.74, -6.13], "r²SCAN+rVV10": [-3.26, -5.31, -5.71, -6.1], "optB88-vdW": [-3.15, -5.2, -5.6, -5.99], "RPBE": [-2.98, -5.03, -5.43, -5.82]}, "agreement": "The functionals agree on the sign at 300 °C, where they differ by up to 0.31 eV, or 6% of its mean size."}, "O2": {"reaction": "Rh(s) + O2(g) → RhO2(s)", "electronic energy, and free energy at 200, 300 and 400 °C with each gas at 1 bar, in eV": {"rev-vdW-DF2": [-2.83, -1.84, -1.65, -1.45], "r²SCAN+rVV10": [-3.03, -2.04, -1.85, -1.66], "optB88-vdW": [-3.05, -2.07, -1.87, -1.68], "RPBE": [-1.83, -0.85, -0.65, -0.46]}, "agreement": "The functionals agree on the sign at 300 °C, where they differ by up to 1.22 eV, or 81% of its mean size."}}, "decomposition_in_the_gas": {"method": "Single points in Gaussian bases in our DFT code, on PBE0-D3(BJ) structures, for the single steps that a search with the learned potential OrbMol-v2 found likeliest. Saddles have transition-state theory's rates, and bonds that break without one a ceiling, from rejoining at every collision. The rates are for 10 Pa of the vapour in 100 Pa of N2, and are forward ones alone, so less is lost where the products rejoin. Surfaces, chains and routes of several steps aren't counted, and can be far faster. Against 5 measured rates of silanes' and aluminium alkyls' eliminations at high pressure, the rates were off by a mean factor of 18.1 in ωB97M-V, 19.8 in PBE0-D3(BJ) and 86.0 in r²SCAN-D4. As free-energy barriers, in ωB97M-V, 8 differences between them of over 0.2 eV (0.68 on average) were 29% off, and 100% had the right sign. So ωB97M-V missed our pass mark (tenfold, with differences under 50% off and 85% right in sign). No transition metal's rate was checked, nor the slowing at low pressure. These rates aren't in the simulation.", "Rh(hfac)(CO)2": {"fastest_at_400_°C": "Rh(hfac)(CO)2 → Rh(hfac)(CO) + CO", "log10 of a ceiling on the calculated channels' forward rate per second at 200, 300 and 400 °C": {"ωB97M-V": [-3.6, 0.2, 2.9], "PBE0-D3(BJ)": [-6.6, -2.2, 0.8], "r²SCAN-D4": [-8.3, -3.6, -0.4], "ωB97M(2)": [-6.4, -2.1, 1.0], "CCSD(T)": [-5.9, -1.6, 1.3]}}, "O2": {"fastest_at_400_°C": "O2 → 2 O", "log10 of a ceiling on the calculated channels' forward rate per second at 200, 300 and 400 °C": {"ωB97M-V": [-48.3, -38.7, -32.0], "PBE0-D3(BJ)": [-49.1, -39.4, -32.5], "r²SCAN-D4": [-51.4, -41.2, -34.1], "ωB97M(2)": [-47.9, -38.4, -31.7], "CCSD(T)": [-45.8, -36.6, -30.2]}}}}, "simulated_growth": {"about": "Simulated every 25 °C. Growth is the metal's atoms a nm² in the last cycle, and counts from 0.15. It's unlimited, as in chemical vapour deposition, if it's over 30 or if a dose of the precursor by itself still deposits over a quarter as much after 200 to 1,900 s of it, on the shared steps, which lack any traps or routes that this cycle's add. That deposit may then still be changing, by tenfold or more. What one reactant deposits otherwise is named at about that share, and etching is a net loss of the metal. Such rates assume an endless supply of gas. Self-limited growth needn't be saturated, since the cycle may clear the residues that stop a reactant by itself. A window is where growth is self-limited, the metal's share of the deposit is within 9 at.% of the film's, the precursor doesn't go on depositing with its residues, and no foreign solid is named. One is named only if it's favoured at the end of every dose (in unlimited growth, of the precursor's), among the elements and the incomplete set of compounds, nearly all binary, that were calculated. The face also has to hold over one atom a nm² of each of its foreign elements, even if only in whole ligands, so a solid may be favoured within a window too. Of several, the one that gains most for each of its atoms is named, though another may be more stable. All four functionals put every checked deposition from a halide, a carbonyl or RuO4 too far uphill, by about half of its enthalpy's mean size, so a lack of growth, or etching, may be false even where they agree.", "doubt": "The precursor's carbon has no sink in the model's main runs, so any that stays shuts the face, and limits the growth by assumption. A lack of deposition by the precursor alone, or a window's upper end, is therefore no sign that it's stable. In the other limit, if its carbon can also become graphite with no barrier, which may be too easy, the precursor alone still stops up to 650 °C in rev-vdW-DF2. Other residues, or fragments that don't reach bare C, can still shut the face, so that is no sign of stability either. RhO2 leaves as fast as its vapour pressure in the model allows at 350 to 400 °C in RPBE. That rate is an upper bound, and the pressure can be several powers of ten off, so any etching, onset or end of growth there is unsure. Up to 400 °C the film is etched as RhO2 in only some functionals (375 to 400 °C in RPBE), so that may be their error. At 375 °C that gas's vapour pressure is about 1e-17 Pa in rev-vdW-DF2, 1e-23 Pa in r²SCAN+rVV10, 1e-18 Pa in optB88-vdW and 1e-5 Pa in RPBE. Whether rev-vdW-DF2 has a window rests on which adsorbates are assumed to crowd each other.", "rev-vdW-DF2": {"outcomes": {"50 to 150 °C": "no growth of Rh, with solid C favoured", "175 to 325 °C": "no growth of Rh, with solid RhO2 favoured", "350 to 650 °C": "self-limited growth"}, "°C": [100, 150, 200, 250, 300, 350, 400], "Rh in a cycle": [0, 0, 0, 0, 0, 4.6, 4.8], "Rh from the precursor alone, with no sink for its carbon": [0, 0, 0, 0, 0, 0, 0], "Rh from the precursor alone, if its residues can form solids, and its carbon graphite, with no barrier": [0, 0, 0, 0, 0, 0, 0], "earlier_cycles_that_did_grow_where_the_last_doesn't,_if_ten_or_more": {"225 °C": 14}, "C left in broken ligands by its first dose": [6.3, 7.3, 10, 12, 7.9, 7.4, 7.3], "at_325_°C_where_the_cycles_give_no_growth": {"left_on_each_nm2": {"O*": 14, "F*": 4.1, "RhO(hfac)*": 1.0}, "most_limiting_step": "Rh(hfac)(CO)* → Rh(CO)* + hfac*, in the dose and purge of Rh(hfac)(CO)2. Its barrier on the bare face is 0.66 eV. Made ten times faster both ways, it raises the growth a few cycles later from 0.0014 to 0.0031, the most of 1 tried that pile up no residue. Over the last 20 of 200 more cycles the mean growth is 0.0099 with that haste, and 0.0015 without."}}, "r²SCAN+rVV10": {"outcomes": {"50 to 200 °C": "no growth of Rh, with solid C favoured", "225 °C": "no growth of Rh, with solid RhO2 favoured", "250 °C": "no growth of Rh, with solid Rh2O3 favoured", "275 °C": "no growth of Rh, with solid RhO2 favoured", "300 °C": "no growth of Rh, with solid Rh2O3 favoured", "325 to 650 °C": "self-limited growth"}, "°C": [100, 150, 200, 250, 300, 350, 400], "Rh in a cycle": [0, 0, 0.012, 0.0092, 0.1, 4.0, 5.1], "Rh from the precursor alone, with no sink for its carbon": [0.015, 0.0063, 0, 0, 0, 0, 0], "Rh from the precursor alone, if its residues can form solids, and its carbon graphite, with no barrier": [0.026, 0.0074, 0, 0, 0, 0, 0], "still_changing_in_the_last_cycle": "300 °C", "earlier_cycles_that_did_grow_where_the_last_doesn't,_if_ten_or_more": {"225 °C": 10, "300 °C": 45}, "C left in broken ligands by its first dose": [6.9, 7.1, 8.1, 12, 12, 7.8, 7.6], "at_300_°C_where_the_cycles_give_no_growth": {"left_on_each_nm2": {"O*": 14, "CF3C(O)O*": 2.1, "RhO(hfac)*": 1.0, "F*": 0.23}, "most_limiting_step": "CF3C(O)O* → CF3* + CO2*, in the dose and purge of O2. Its barrier on the bare face is 1.76 eV. Made ten times faster both ways, it raises the growth a few cycles later from 0.098 to 2.3, the most of 24 tried that pile up no residue. Over the last 20 of 200 more cycles the mean growth is 2.2 with that haste, and 0.053 without."}}, "optB88-vdW": {"outcomes": {"50 to 150 °C": "no growth of Rh, with solid C favoured", "175 to 325 °C": "no growth of Rh, with solid RhO2 favoured", "350 to 650 °C": "self-limited growth"}, "°C": [100, 150, 200, 250, 300, 350, 400], "Rh in a cycle": [0, 0, 0, 0, 0, 4.6, 5.0], "Rh from the precursor alone, with no sink for its carbon": [0, 0, 0, 0, 0, 0, 0], "Rh from the precursor alone, if its residues can form solids, and its carbon graphite, with no barrier": [0.0059, 0, 0, 0, 0, 0, 0], "earlier_cycles_that_did_grow_where_the_last_doesn't,_if_ten_or_more": {"225 °C": 15}, "C left in broken ligands by its first dose": [6.5, 8.0, 11, 11, 7.4, 7.2, 7.1], "at_325_°C_where_the_cycles_give_no_growth": {"left_on_each_nm2": {"O*": 13, "F*": 4.2, "RhO(hfac)*": 1.0}, "most_limiting_step": "None was confirmed. Making O2* → 2 O* ten times faster both ways raises the growth a few cycles later from 0.0011 to 4.1, the most of 2 tried that pile up no residue, but that gain fades. Over the last 20 of 200 more cycles the mean growth is 0.32 with that haste, and 0.0011 without. No other step was followed so long."}}, "RPBE": {"outcomes": {"50 to 100 °C": "no growth of Rh, with solid C favoured", "125 to 325 °C": "no growth of Rh, with solid RhO2 favoured", "350 °C": "no growth of Rh", "375 to 650 °C": "etching"}, "°C": [100, 150, 200, 250, 300, 350, 400], "Rh in a cycle": [0, 0, 0, 0, 0, -0.072, -1.5], "Rh from the precursor alone, with no sink for its carbon": [0, 0, 0, 0, 0, 0, 0], "Rh from the precursor alone, if its residues can form solids, and its carbon graphite, with no barrier": [0, 0, 0, 0, 0, 0, 0], "C left in broken ligands by its first dose": [0.51, 0.56, 0.65, 1.6, 1.7, 1.5, 1.4], "at_350_°C_where_the_cycles_give_no_growth": {"left_on_each_nm2": {"O*": 8.0, "F*": 4.1}}}, "rev-vdW-DF2, if every adsorbate crowds every other": {"50 to 275 °C": "no growth of Rh, with solid C favoured", "300 to 425 °C": "no growth of Rh, with solid RhO2 favoured", "450 to 650 °C": "self-limited growth"}}, "one_simulated_cycle": {"about": "Cycle 7 of rev-vdW-DF2's simulation at 375 °C, on each nm². Only the largest amounts are given.", "doses": [{"dose": "Rh(hfac)(CO)2", "gases_given_off_less_taken_up": {"CO(g)": 9.4, "CF2O(g)": 9.3, "CO2(g)": 5.3, "Rh(hfac)(CO)2(g)": -4.9, "HF(g)": 4.8, "CF3CHO(g)": 0.026}, "left_after_its_purge": {"CF*": 10, "F*": 0.085}}, {"dose": "O2", "gases_given_off_less_taken_up": {"O2(g)": -14, "CO2(g)": 7.3, "CF2O(g)": 2.9}, "left_after_its_purge": {"O*": 9.8, "F*": 4.5}}]}, "simulated_window_up_to_400_°C": {"rev-vdW-DF2": "350 to 400 °C", "r²SCAN+rVV10": "325 to 400 °C", "optB88-vdW": "350 to 400 °C", "RPBE": "none", "agreement": "The functionals disagree on whether there is one.", "rev-vdW-DF2, if every adsorbate crowds every other": "none", "rev-vdW-DF2, if the steps whose tops weren't found have no barrier": "350 to 400 °C", "what the precursor's own deposition leaves of each window if its carbon can also become graphite with no barrier": {"rev-vdW-DF2": "350 to 400 °C", "r²SCAN+rVV10": "325 to 400 °C", "optB88-vdW": "350 to 400 °C"}, "caveat": "Within rev-vdW-DF2's window, a long dose of the precursor by itself favours solid RhF3. It might go on decomposing on that solid, which the model can't show, so a real window may end far lower.", "solids_within_a_cycle": "At 375 °C rev-vdW-DF2 favours solid C after Rh(hfac)(CO)2, by 0.12 eV an atom; and RhO2 after O2, by 0.37 eV an atom. The model keeps such atoms on top, for another dose to remove, so a real film may be less pure, or that solid."}}